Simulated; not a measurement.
{"formula": "PdCrGeO6", "space_group": "P4_2nm", "property": "Bader charges", "method": {"name": "r²SCAN, with Bader's analysis of the density", "program": "our DFT code", "known_error": "In our tests on over 100 crystals, our DFT code's and VASP's mean charges of an element differed by 0.01 e in the median, and by about 0.3 e at most, in perchlorates, where our DFT code's match a calculation with all the electrons."}, "notes": ["A Bader charge is not an oxidation state: in a salt it's usually smaller, and in an alloy it also counts how the atoms share the space.", "Our own script averages the atoms' charges, and gives any maximum of the density on a bond between two like atoms of a non-metal or metalloid to those atoms.", "The remaining notes are on the crystal's structure and ground state.", "r²SCAN can choose the wrong magnetic order, or give one to a crystal that really has none."], "caution": "The crystal's structure or ground state is in some doubt; see the notes after the results.", "structure": {"cell": {"a": 4.443, "c": 8.908}, "sites": [["Pd", "2a", 0, 0, 0], ["Cr", "2a", 0, 0, 0.3328], ["Ge", "2a", 0, 0, 0.6654], ["O", "4c", 0.1866, 0.1866, 0.501], ["O", "4c", 0.1985, 0.1985, 0.8261], ["O", "4c", 0.1998, 0.1998, 0.1729]], "relaxed_in": "r²SCAN", "starting_structure": "a calculated one from the Alexandria database"}, "values": {"mean_charges_e": {"Pd": 1.6, "Cr": 2.11, "Ge": 2.57, "O": -1.05}, "mean_basin_volumes_Å3": {"Pd": 10.6, "Cr": 6.8, "Ge": 6.1, "O": 10.8}}, "ground_state": {"method": "r²SCAN", "program": "our DFT code", "energy_above_hull_meV_per_atom": 33, "magnetic_order": "antiferromagnetic"}, "notes_on_the_results": {"notes": ["The remaining notes are on the crystal's structure and ground state.", "Without a U, the gap in r²SCAN of a compound with moments on an open d shell can be several times too narrow."]}, "run_times": {"this_property": ["Our DFT code, r²SCAN single point with Bader charges (36 atoms, 144 k-points, spin-polarised): 48 s on 16 vCPUs (AMD EPYC)."]}}